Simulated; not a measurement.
{"formula": "GaAmO3", "space_group": "P6_3/mmc", "property": "relaxed structure and formation energy", "method": {"name": "r²SCAN", "program": "dft", "known_error": "On compounds of Pa to Cm in our tests, with or without rVV10, it missed over 50 measured formation enthalpies by 0.07 to 0.08 eV per atom and 147 volumes by 2.2% on average."}, "notes": ["DFT took every step of the relaxation. No distortion of lower symmetry was looked for, except any that an order of spins or orbitals brings, so the crystal may be unstable against one.", "The values with spin–orbit coupling rest on a further run, with no atom moved and the spins started along c. All the others leave it out. With Pa to Cm we haven't tested the coupling's effect on the formation energy against measurement, and it can differ much between functionals and between programs.", "The hull is built from a list of measured and predicted phases of these elements, in the same method. Most of those were relaxed by a learned potential and then loosely by DFT, which in a few left the potential's cell as it was.", "In our tests the cohesive energies of Th to Cm missed by up to 1 eV per atom.", "The density takes Am's mass number as 243.", "A label such as O1 counts that element's sites, in the structure's order.", "Nearly all the compounds of Am from which the hull is built are copies of like elements' compounds, so a missing competing phase is likelier than usual.", "A partly filled 5f shell has several states in r²SCAN, and a calculation can end in one that is up to 0.1 eV per atom above the lowest, with another gap and another ranking of the magnetic orders. In our tests against measurement, r²SCAN bound trivalent americium too weakly, by about 0.8 eV for each Am atom, and tetravalent by 0.4. So it can make americium divalent where it really isn't.", "The moments on americium are the spins alone, without the orbital moment. In trivalent americium, the usual kind, the orbital moment cancels the spin, so americium may really have no moment.", "Americium has no stable isotope, so this crystal is radioactive.", "Its gap is called direct or indirect in the zone of the magnetic cell, which is twice as large as the crystal's primitive cell and folds its bands. r²SCAN puts the filled 5f levels of americium too high and the empty ones too low, so the real gap may be much wider than r²SCAN's, as it was by 1.5 to 2 eV in our tests of three dioxides.", "Its two gaps alone don't show whether spin–orbit coupling has inverted the bands.", "With spin–orbit coupling a gap in r²SCAN is usually too narrow, unless the bands are inverted, so it needn't be nearer the real one than the gap without.", "r²SCAN can choose the wrong magnetic order, or give one to a crystal that really has none."], "structure": {"cell": {"a": 3.681, "c": 11.344}, "sites": [["Ga", "2c", "1/3", "2/3", 0.25], ["Am", "2a", 0, 0, 0], ["O", "2b", 0, 0, 0.25], ["O", "4f", "1/3", "2/3", 0.0875]], "relaxed_in": "r²SCAN", "before_relaxation": {"source": "a guess, made by putting other elements into another crystal's structure, with its cell estimated from like compounds, by learned potentials and a fit to DFT's volumes", "space_group": "P6_3/mmc", "cell": {"a": 3.646, "c": 11.474}, "sites": [["Ga", "2c", "1/3", "2/3", 0.25], ["Am", "2a", 0, 0, 0], ["O", "2b", 0, 0, 0.25], ["O", "4f", "1/3", "2/3", 0.0868]]}}, "values": {"formation_energy_eV_per_atom": -2.603, "energy_above_hull_meV_per_atom": 91, "cohesive_energy_eV_per_atom": 5.33, "band_gap_eV": 0.46, "gap_is_direct": true, "least_direct_gap_eV": 0.46, "density_g_per_cm3": 9.0, "volume_Å3_per_atom": 13.31, "magnetic_order": "antiferromagnetic", "kind_of_order_is_decided_in_this_method": true, "net_moment_μB_per_formula_unit": 0.0, "formation_energy_with_spin_orbit_eV_per_atom": -2.632, "band_gap_with_spin_orbit_eV": 0.07, "dimensions_of_bonding": 3, "is_polar": false, "nearest_neighbours_Å": {"Ga–O": 1.84, "Am–O": 2.35}, "neighbours": {"Ga": "5 O (2 at 1.84 and 3 at 2.13 Å, the nearest two 180° apart)", "Am": "8 O (6 at 2.35 and 2 at 2.84 Å)", "O1": "3 Ga at 2.13 Å and 2 Am at 2.84 Å", "O2": "1 Ga at 1.84 Å and 3 Am at 2.35 Å"}, "shortest_distances_of_other_pairs_Å": {"Ga–Am": 3.54, "Ga–Ga": 3.68, "Am–Am": 3.68}, "lowest_mixture_of_other_formulas": [{"formula": "Ga5Am3O12", "space_group": "Ia-3d", "share_of_atoms": 0.667, "formation_energy_eV_per_atom": -2.564, "structure_is_by_analogy": true}, {"formula": "GaAm3O6", "space_group": "Cmc2_1", "share_of_atoms": 0.333, "formation_energy_eV_per_atom": -2.955, "structure_is_by_analogy": true}], "energy_above_that_mixture_meV_per_atom": 91}, "notes_on_the_results": {"notes": ["Through its 5 O, Ga shares edges with 6 Am, and corners with 6 Ga (Ga–O–Ga 120°). Through its 8 O, Am shares edges with 6 Ga and 6 Am, and corners with 2 Am.", "The formation energy is relative to α-Ga, distorted double hcp Am (antiferromagnetic in r²SCAN, unlike the real metal) and O₂ molecules.", "Another structure of this formula, one built by analogy with a form of NdGaO₃, in space group Pnma, lies 57 meV per atom below the crystal. That structure has a formation energy of −2.660 eV per atom and 11.5 Å³ per atom, and is listed with 20 atoms in its primitive cell. On its own mesh of k-points, that structure's gap is 0.3 eV in r²SCAN (a full calculation may find another magnetic order, and a gap that differs by about 1 eV).", "The relaxed crystal is itself among the listed phases, one built by analogy with a form of EuGaO₃."]}, "run_times": {"relaxation_and_ground_state": ["r²SCAN single point, 5 runs (spin-polarised): from 27 s (10 atoms, 98 k-points) to 84 s (20 atoms, 128 k-points, light settings) on 4 vCPUs (Intel Xeon), summing to 3.5 min.", "r²SCAN single point, 6 runs (spin-polarised): from 19 s (20 atoms, 96 k-points, light settings) to 1.7 min (20 atoms, 490 k-points) on 16 vCPUs (Intel Xeon), summing to 4.1 min.", "r²SCAN relaxation (10 atoms, 400 k-points, spin-polarised, 7 steps): 40 s on 16 vCPUs (Intel Xeon).", "r²SCAN single point with band energies, 3 runs (20 atoms, spin-polarised): from 20 s (48 k-points, bands at 11 k-points) to 2.5 min (490 k-points, bands at 16 k-points) on 16 vCPUs (Intel Xeon), summing to 5.1 min.", "r²SCAN+SOC single point with band energies, 2 runs (20 atoms, 48 k-points): 3.4 min (bands at 11 k-points) and 14 min (with a search for the band edges over many further k-points) on 16 vCPUs (Intel Xeon).", "Together these used 7.5 vCPU-hours."]}}